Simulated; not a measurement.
{"formula": "TlSrCl3", "space_group": "Cmcm", "property": "refractive index and optical absorption", "method": {"name": "r²SCAN+rVV10 by independent particles, moved to HSE06's gap, without excitons, local fields, phonons or spin–orbit coupling", "program": "dft", "known_error": "In our tests on 54 crystals with direct gaps over 1.2 eV, it missed the refractive index measured below the gap by 3% on average, while Abbe numbers were about a quarter too high, and absorption near the edge was often only half the measured."}, "notes": ["If p, d or f levels of Tl form a band edge, spin–orbit coupling mixes them, which can shrink the spread between polarisations.", "The onsets share the error of HSE06's gap. In our tests on ten halides of Tl or Pb, HSE06 without spin–orbit coupling missed the measured gap by 0.3 eV on average, either way.", "In our tests on five halides of Tl or Pb, HSE06's gap with the coupling was 0.4 to 1.0 eV narrower than the measured one.", "Coordinates of k are in the reciprocal axes of the conventional cell.", "The remaining notes are on the crystal's structure and ground state.", "Without spin–orbit coupling, the gap in r²SCAN+rVV10 of a halide of Tl or Pb is typically about 10% too narrow.", "With spin–orbit coupling a gap in r²SCAN+rVV10 is usually too narrow, so it needn't be nearer the real one than the gap without."], "caution": "Some of these results are doubtful; see the notes after them.", "structure": {"cell": {"a": 4.273, "b": 13.341, "c": 10.609}, "sites": [["Tl", "4c", 0, 0.2522, 0.25], ["Sr", "4a", 0, 0, 0], ["Cl", "4c", 0, 0.9229, 0.25], ["Cl", "8f", 0, 0.3605, 0.5525]], "relaxed_in": "r²SCAN+rVV10", "starting_structure": "a calculated one, made by putting other elements into a structure from the Materials Project or the Crystallography Open Database and relaxing it with the learned potential PET-OMat"}, "values": {"refractive_index_at_long_wavelengths": 1.83, "electronic_permittivity": 3.36, "refractive_index_at_589_nm": 1.87, "refractive_index_at_589_nm_by_polarisation": {"along a": 1.88, "along b": 1.87, "along c": 1.86}, "birefringence_at_long_wavelengths": 0.022, "birefringence_at_589_nm": 0.024, "abbe_number": 30, "onset_of_direct_absorption_at_1_per_μm_eV": 5.18, "onset_above_band_gap_eV": 0.29, "onset_of_direct_absorption_at_10_per_μm_eV": 5.79, "direct_absorption_at_589_nm_per_μm": 0, "efficiency_of_an_ideal_solar_cell_0.5_μm_thick_by_direct_absorption_percent": 0.0}, "ground_state": {"method": "r²SCAN+rVV10", "program": "dft", "energy_above_hull_meV_per_atom": 44, "magnetic_order": "none"}, "notes_on_the_results": {"notes": ["Every transition is moved up by 0.58 eV, which makes the least direct gap 5.14 eV, as in HSE06. The band gap in HSE06 is 4.89 eV, and without phonons nothing is absorbed between the two.", "The transition across r²SCAN+rVV10's least direct gap, at the zone-boundary point k = (0, 1, 0), is allowed: its Kane energy 2|p|²/m is 1.67 eV, as a mean over polarisations (0.00 along a, 5.0 along b and 0.00 along c). That is summed over the 2 transitions within about 0.03 eV of the lowest.", "Some polarisation reaches 1 per μm at 5.14 eV, and at 5.79 eV all of them do, a spread of 0.65 eV. By axis, it is first reached at 5.79 eV along a, 5.14 eV along b and 5.56 eV along c.", "Up to 12 eV, the mean ε₂, smoothed by 0.1 eV, has peaks of 4.7 at 6.2 eV, 7.2 at 7.0 eV and 3.6 at 10.8 eV.", "Spin–orbit coupling, which is left out, narrows the least direct gap by 0.21 eV, and may move the onsets by as much."]}, "run_times": {"this_property": ["HSE06 single point with band energies (10 atoms, 24 k-points, bands at 2 k-points): 16 s on 16 vCPUs (Intel Xeon Platinum 8488C).", "r²SCAN+rVV10 single point with independent-particle optics (10 atoms, 81 k-points, 108 bands, k·p interpolation between the k-points): 69 s on 4 vCPUs (Intel Xeon).", "r²SCAN+rVV10 single point with independent-particle optics (10 atoms, 81 k-points, 1 k-point for the optics, 40 empty bands): 29 s on 4 vCPUs (Intel Xeon).", "Together these used 11 vCPU-minutes."]}}